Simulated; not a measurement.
{"formula": "V2Rh3Pt3", "space_group": "P-6m2", "property": "magnetocrystalline anisotropy and orbital moments", "method": {"name": "r²SCAN with spin–orbit coupling, in the projected form, by second variation, summed by tetrahedra, without the spins' canting", "program": "dft", "known_error": "On 20 ferromagnetic metals in our tests, given their measured structures and orders, it had the measured easy direction for 16 and the anisotropy constant within a factor of two for 10, but another order can reverse its sign. r²SCAN has no unique form for spins that can tilt. On 60 random magnets with small cells, in the DFT code but with smearing, older PAW data and coarser k-meshes, the spin–orbit part in its multicollinear form, which we trust less, differed from the projected form's by a median of 21%, and had the other sign for 6."}, "notes": ["With so heavy an element, second variation can be a third off a self-consistent result.", "The anisotropy is for 0 K, and includes the dipolar energy. We haven't tested the orbital moments against measurements.", "An element's sites are numbered as they come in the structure.", "The remaining notes are on the crystal's structure and ground state.", "r²SCAN can give a metal moments that are too large, or that the real one lacks, and can choose the wrong order."], "caution": "The crystal's structure or ground state is in some doubt; see the notes after the results.", "values": {"anisotropy_constant_MJ_per_m3": 2.04, "anisotropy_energy_meV_per_magnetic_atom": 1.4, "easy_axis": "c", "direction_is_clear_of_the_k_point_error": true, "orbital_moments_μB": {"spins along c": {"V1": -0.007, "V2": 0.009, "Rh": 0.017, "Pt": 0.031}, "spins along a": {"V1": 0.024, "V2": -0.007, "Rh": 0.011, "Pt": 0.031}}}, "structure": {"cell": {"a": 5.464, "c": 4.342}, "sites": [["V", "1a", 0, 0, 0], ["V", "1d", "1/3", "2/3", 0.5], ["Rh", "3j", 0.4975, 0.5025, 0], ["Pt", "3k", 0.8342, 0.1658, 0.5]], "relaxed_in": "r²SCAN", "starting_structure": "a calculated one from the Open Quantum Materials Database"}, "ground_state": {"method": "r²SCAN", "program": "dft", "energy_above_hull_meV_per_atom": 18, "magnetic_order": "ferrimagnetic", "kind_of_order_is_decided_in_this_method": false}, "notes_on_the_results": {"notes": ["Spin–orbit coupling is added to the collinear state by second variation. In r²SCAN the spin moments within atomic spheres are V1 0.74, V2 0.40, Rh −0.28, Pt −0.11 μB. The magnetic atoms are taken to be those of V1.", "The easy axis is c. Spins at right angles to it, along a, cost 1.43 meV per magnetic atom more, so K = 2.04 MJ/m³, to within about 0.24 from the k-points and how they are summed.", "In meV per magnetic atom, the energy along a less that along c is made of +1.09 from spin–orbit coupling in second variation with smearing, +0.34 from removing the smearing and +0.00 from the dipolar fields between the atoms (without a sample's shape). Half the change in each element's spin–orbit energy is V −0.01, Rh −0.41, Pt +1.38. That splits what two elements cause together equally between them, and would add up to the first part if second order were exact.", "Orbital moments are means over a site's atoms, projected on orthogonalised (Löwdin) atomic orbitals, in second variation, and positive where parallel to the atom's spin.", "The dipolar part is summed over the spin density of the run without spin–orbit coupling. It leaves out each atom's field on itself, taking an atom to be all the points that lie nearest to it.", "In its projected form, r²SCAN sees the spin density only along the direction that is being tested, so a tilt of the spins away from that direction has no exchange field. Symmetry lets the spins cant when they lie along some of these directions. The projected form leaves out the energy of that canting, which can exceed the whole anisotropy, and reverse its sign.", "The finest k-mesh has 11,907 points. The directions' energies are summed on it by tetrahedra, which have no smearing but converge more slowly with the k-mesh. The density, the spin and orbital moments and the elements' shares have a Gaussian smearing of 0.1 eV. The PAW data and the cutoff, of 627 eV, are the defaults of the DFT code.", "The remaining notes are on the crystal's structure and ground state.", "Another structure of this formula, one from OQMD in space group Pm, lies 17 meV per atom below the crystal.", "The magnetic order is undecided, since the lowest states are too close to rank with confidence."]}, "run_times": {"this_property": ["r²SCAN single point (8 atoms, 441 k-points, spin-polarised): 49 s on 4 vCPUs (Intel Xeon).", "NumPy and SciPy, dipolar sum over the spin density: 5 s on 4 vCPUs (Intel Xeon).", "r²SCAN single point with force-theorem magnetic anisotropy, continued from the converged state, 2 runs (8 atoms, 441 k-points, spin-polarised): 6.5 min (3,528-point k-mesh for the non-self-consistent bands) and 13 min (11,907-point k-mesh for the non-self-consistent bands) on 4 vCPUs (Intel Xeon).", "Together these used 82 vCPU-minutes."]}}